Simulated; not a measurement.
{"formula": "TbScO3", "space_group": "Pnma", "property": "relaxed structure and ground state", "method": {"name": "AM05", "program": "VASP 6.6.1", "in_general": "The crystal is relaxed with density functional theory in VASP, a plane-wave PAW code, using AM05, a GGA functional, with spin. DFT starts from a learned potential's guess (PET-MAD or PET-OMat) where that lies near the starting structure, and from the starting structure too where the guess goes far. A few collinear magnetic orders are tried wherever a moment survives, and the relaxation keeps the starting symmetry unless such an order lowers it. All this is at 0 K, for perfectly ordered crystals, without zero-point energy, spin–orbit coupling, a Hubbard U or long-range dispersion forces. VASP gives the energies, forces and stresses, and our own optimiser moves the atoms and the cell, with the stress corrected for the finite cutoff.", "caveats": ["Holding 4f in the core can leave false steps in formation energy against La and Lu, which keep it in the valence. We haven't measured them in AM05. A frozen 4f shell overstates the lanthanides' contraction. In our r²SCAN tests against measured cells, insulators' volumes were typically 2% too large with Pr or Nd and 1 to 2% too small with Dy to Tm, against 0.5% too large with Y, La or Lu.", "Tb's filled 4f level can really lie above the anions' bands, and narrow the gap greatly. Tb₂O₃'s measured optical gap is 3.8 eV (quoted by Gillen et al., arXiv:1208.0503), while in our test HSE06 gave 5.1 with that shell frozen.", "Our PAW files hold the 4f electrons of Tb in the core, as those of a trivalent ion, so its 4f moments and levels are left out unless a method treats that shell by name."]}, "notes": ["Tb is calculated as trivalent, with its 4f electrons held in the core, so their moment and levels are left out."], "structure": {"cell": {"a": 5.698, "b": 7.893, "c": 5.409}, "sites": [["Tb", "4c", 0.0629, 0.25, 0.4794], ["Sc", "4a", 0, 0, 0], ["O", "4c", 0.4457, 0.25, 0.6281], ["O", "8d", 0.195, 0.5673, 0.6926]], "relaxed_in": "AM05", "starting_structure": "a measured one from the Crystallography Open Database", "before_relaxation": {"space_group": "Pnma", "cell": {"a": 5.729, "b": 7.917, "c": 5.465}, "sites": [["Tb", "4c", 0.0595, 0.25, 0.4836], ["Sc", "4a", 0, 0, 0], ["O", "4c", 0.4449, 0.25, 0.6202], ["O", "8d", 0.2007, 0.5564, 0.6918]]}}, "values": {"volume_Å3_per_atom": 12.16, "density_g_per_cm3": 6.88, "band_gap_eV": 4.52, "least_direct_gap_eV": 4.52, "magnetic_order_without_4f_moments": "none"}, "measured": ["Measured at an unlisted temperature: a = 5.729 Å, b = 7.917 Å and c = 5.465 Å (Liferovich and Mitchell, Journal of Solid State Chemistry 177, 2188, 2004; COD 1534045). The relaxed volume is 1.9% smaller. In the measured cell, the relaxed fractional coordinates put every atom within 0.10 Å of its measured place."], "notes_on_the_results": {"notes": ["Relaxed TbScO₃: space group Pnma, 20 atoms in the primitive cell, 12.16 Å³ per atom, 6.88 g/cm³", "Neighbours: Tb has 8 O (6 at 2.23 to 2.53 and 2 at 2.86 Å) [1 more O at 3.35 Å]. Sc has 6 O (2 at 2.07, 2 at 2.09 and 2 at 2.11 Å) [ScO₆ octahedron, angles 87 to 93°]. O1 has 2 Sc at 2.11 Å and 2 Tb at 2.23 and 2.33 Å. O2 has 2 Sc at 2.07 and 2.09 Å and 3 Tb (1 at 2.26, 1 at 2.53 and 1 at 2.86 Å). The shortest Tb–Sc distance is 3.18 Å, Tb–Tb 3.78 Å and Sc–Sc 3.93 Å.", "Elemental O couldn't be calculated in AM05, so there is no formation energy.", "Holding 4f in the core can leave false steps in formation energy against La and Lu, which keep it in the valence. We haven't measured them in AM05. A frozen 4f shell overstates the lanthanides' contraction. In our r²SCAN tests against measured cells, insulators' volumes were typically 2% too large with Pr or Nd and 1 to 2% too small with Dy to Tm, against 0.5% too large with Y, La or Lu. Tb's filled 4f level can really lie above the anions' bands, and narrow the gap greatly. Tb₂O₃'s measured optical gap is 3.8 eV (quoted by Gillen et al., arXiv:1208.0503), while in our test HSE06 gave 5.1 with that shell frozen.", "Magnetism: no moments survive from a start with parallel spins. Tb's 4f moment is left out, since its 4f electrons are held in the core.", "Band gap (AM05): 4.52 eV, direct, at Γ."]}, "run_times": {"this_calculation": ["VASP, AM05 single point, 2 runs (20 atoms): 54 s (24 k-points, spin-polarised, light settings) and 1.8 min (90 k-points) on 32 vCPUs.", "The learned potential PET-OMat, finite-difference Hessian to precondition DFT's relaxation (20 atoms): 10 s on 4 vCPUs (AMD EPYC).", "VASP, AM05 relaxation (20 atoms, 24 k-points, 3 steps): 2.1 min on 32 vCPUs (AMD EPYC).", "VASP, AM05 single point with band energies (20 atoms, 36 k-points, bands at 74 k-points): 3.0 min on 32 vCPUs (AMD EPYC).", "Together these used 4.2 vCPU-hours."]}}